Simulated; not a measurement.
{"material": "amorphous Er₀.₆Si₀.₄O₁.₇ on GaN", "family": "amorphous insulators on GaN and silicon carbide", "design": {"channel": "GaN", "host": "Er", "guest": "Si", "share": 0.4, "nitrogen": 0}, "what": "one periodic stack of amorphous Er₀.₆Si₀.₄O₁.₇ and GaN(0001), with two interfaces", "formula": "Er24Ga120H18N120O77Si16", "method": "Quenched from the melt with the learned potential PET-MAD, and partly relaxed in r²SCAN (our DFT code) with the channel's inner planes held. The barriers use this stack's line-up, HSE06 edges for the channel, and dielectric-dependent PBE0 edges for the vibrating glass. The channel is two mirrored halves, whose backs are capped with hydrogen and face each other across a gap.", "check_against_measurements": {"summary": "Barriers for holes were compared with 18 photoemission values from three groups, mostly of simple oxides on GaN. A change of insulator within one group's values was 0.63 eV off, against 1.03 eV for predicting no change, but among the metal oxides alone it was hardly better than predicting no change. Barriers for electrons failed the same check (1.6 eV off, no better than no change), and oxynitrides, the interface's own dipole and the other properties are unchecked.", "properties": {"barrier for holes": {"bar": "missed, with an error in a change of 0.63 eV, where 0.5 was allowed and predicting no change gives 1.03", "least_change_taken_as_resolved": "0.65 eV"}}, "failed": {"barrier for electrons": "an error in a change of 1.63 eV, against a bar of 0.50 and 1.60 for predicting no change"}}, "known_limit": "Against 12 measured cases on GaN and SiC, ten of this method's conduction edges were within about 0.8 eV, as often high as low. MgO's was about 3 eV too low, and that of an oxide of Al and Ti 1.5 eV too high. So a change in the barrier for electrons between insulators was no better than predicting none. Where our DFT code holds a lanthanide's 4f shell in the core, it uses pslibrary's PAW files with an added f projector. That projector was set by agreement with VASP, so a repeat in VASP isn't wholly independent.", "caveats": ["The learned potential treated Er as Y. DFT has Er with its 4f shell in the core, so the edges leave out any 4f levels.", "By our own rule, a cell is partly crystallised if its cations' strongest Bragg peak is over half a perfect crystal's. Glassy ones have 0.15 to 0.4 of it, and some lie between.", "The hybrid's gaps of these glasses can miss those of real films by about 2 eV either way. Silica's is 9.9 eV against a measured 8.9 (Afanas'ev and Stesmans, 2000), and MgO's barriers on GaN are 2.3 eV for holes and 0.1 for electrons, against a measured 1.2 and 2.8 (Supardan and colleagues, 2019)."], "quench_ps": 14.1, "partly_crystallised": false, "strongest_bragg_peak_of_the_cations": 0.279, "barriers_ev": {"electrons": 3.102, "holes": 0.594}, "r2scan_gap_at_one_k_point_ev": 1.9, "largest_force_left_ev_angstrom": 0.17, "structure_from_learned_potential": {"lattice_angstrom": [[9.567, 5.524, 0.0], [-9.567, 5.524, 0.0], [0.0, 0.0, 46.058]], "sites_fractional": [["Ga", 0.9982, 0.5057, 0.6126], ["Ga", 0.1649, 0.8346, 0.6099], ["Ga", 0.994, 0.9918, 0.6098], ["Ga", 0.1654, 0.3369, 0.6047], ["Ga", 0.336, 0.6727, 0.6078], ["Ga", 0.3356, 0.1695, 0.6012], ["Ga", 0.5003, 0.5016, 0.6048], ["Ga", 0.666, 0.8408, 0.6104], ["Ga", 0.5042, 0.0079, 0.6107], ["Ga", 0.6746, 0.3371, 0.6072], ["Ga", 0.8271, 0.6656, 0.6114], ["Ga", 0.8426, 0.1667, 0.61], ["N", 0.1671, 0.6689, 0.5961], ["N", 0.3345, 0.0019, 0.595], ["N", 0.1649, 0.1669, 0.5969], ["N", 0.3308, 0.5006, 0.5935], ["N", 0.5013, 0.8426, 0.5952], ["N", 0.5035, 0.334, 0.5935], ["N", 0.6654, 0.6729, 0.5954], ["N", 0.8351, 0.0002, 0.5938], ["N", 0.6746, 0.1683, 0.596], ["N", 0.8351, 0.5051, 0.5948], ["N", 0.9969, 0.8292, 0.5952], ["N", 0.0016, 0.3404, 0.5958], ["Ga", 0.1658, 0.6662, 0.5535], ["Ga", 0.3335, 0.9973, 0.5521], ["Ga", 0.1639, 0.1654, 0.5518], ["Ga", 0.3331, 0.501, 0.5514], ["Ga", 0.5014, 0.8352, 0.553], ["Ga", 0.5025, 0.3347, 0.551], ["Ga", 0.6691, 0.6699, 0.553], ["Ga", 0.8329, 0.9997, 0.5526], ["Ga", 0.6679, 0.166, 0.5533], ["Ga", 0.8348, 0.502, 0.553], ["Ga", 0.999, 0.8319, 0.5533], ["Ga", 0.9982, 0.3347, 0.5529], ["N", 0.0, 0.5, 0.5389], ["N", 0.1667, 0.8333, 0.5389], ["N", 0.0, 0.0, 0.5389], ["N", 0.1667, 0.3333, 0.5389], ["N", 0.3333, 0.6667, 0.5389], ["N", 0.3333, 0.1667, 0.5389], ["N", 0.5, 0.5, 0.5389], ["N", 0.6667, 0.8333, 0.5389], ["N", 0.5, 0.0, 0.5389], ["N", 0.6667, 0.3333, 0.5389], ["N", 0.8333, 0.6667, 0.5389], ["N", 0.8333, 0.1667, 0.5389], ["Ga", 0.0, 0.5, 0.4964], ["Ga", 0.1667, 0.8333, 0.4964], ["Ga", 0.0, 0.0, 0.4964], ["Ga", 0.1667, 0.3333, 0.4964], ["Ga", 0.3333, 0.6667, 0.4964], ["Ga", 0.3333, 0.1667, 0.4964], ["Ga", 0.5, 0.5, 0.4964], ["Ga", 0.6667, 0.8333, 0.4964], ["Ga", 0.5, 0.0, 0.4964], ["Ga", 0.6667, 0.3333, 0.4964], ["Ga", 0.8333, 0.6667, 0.4964], ["Ga", 0.8333, 0.1667, 0.4964], ["N", 0.1667, 0.6667, 0.4825], ["N", 0.3333, 1.0, 0.4825], ["N", 0.1667, 0.1667, 0.4825], ["N", 0.3333, 0.5, 0.4825], ["N", 0.5, 0.8333, 0.4825], ["N", 0.5, 0.3333, 0.4825], ["N", 0.6667, 0.6667, 0.4825], ["N", 0.8333, 1.0, 0.4825], ["N", 0.6667, 0.1667, 0.4825], ["N", 0.8333, 0.5, 0.4825], ["N", 0.0, 0.8333, 0.4825], ["N", 1.0, 0.3333, 0.4825], ["Ga", 0.1667, 0.6667, 0.44], ["Ga", 0.3333, 1.0, 0.44], ["Ga", 0.1667, 0.1667, 0.44], ["Ga", 0.3333, 0.5, 0.44], ["Ga", 0.5, 0.8333, 0.44], ["Ga", 0.5, 0.3333, 0.44], ["Ga", 0.6667, 0.6667, 0.44], ["Ga", 0.8333, 1.0, 0.44], ["Ga", 0.6667, 0.1667, 0.44], ["Ga", 0.8333, 0.5, 0.44], ["Ga", 0.0, 0.8333, 0.44], ["Ga", 1.0, 0.3333, 0.44], ["N", 0.0, 0.5, 0.4261], ["N", 0.1667, 0.8333, 0.4261], ["N", 0.0, 0.0, 0.4261], ["N", 0.1667, 0.3333, 0.4261], ["N", 0.3333, 0.6667, 0.4261], ["N", 0.3333, 0.1667, 0.4261], ["N", 0.5, 0.5, 0.4261], ["N", 0.6667, 0.8333, 0.4261], ["N", 0.5, 0.0, 0.4261], ["N", 0.6667, 0.3333, 0.4261], ["N", 0.8333, 0.6667, 0.4261], ["N", 0.8333, 0.1667, 0.4261], ["Ga", 0.0, 0.5, 0.3836], ["Ga", 0.1667, 0.8333, 0.3836], ["Ga", 0.0, 0.0, 0.3836], ["Ga", 0.1667, 0.3333, 0.3836], ["Ga", 0.3333, 0.6667, 0.3836], ["Ga", 0.3333, 0.1667, 0.3836], ["Ga", 0.5, 0.5, 0.3836], ["Ga", 0.6667, 0.8333, 0.3836], ["Ga", 0.5, 0.0, 0.3836], ["Ga", 0.6667, 0.3333, 0.3836], ["Ga", 0.8333, 0.6667, 0.3836], ["Ga", 0.8333, 0.1667, 0.3836], ["N", 0.1667, 0.6667, 0.3697], ["N", 0.3333, 1.0, 0.3697], ["N", 0.1667, 0.1667, 0.3697], ["N", 0.3333, 0.5, 0.3697], ["N", 0.5, 0.8333, 0.3697], ["N", 0.5, 0.3333, 0.3697], ["N", 0.6667, 0.6667, 0.3697], ["N", 0.8333, 1.0, 0.3697], ["N", 0.6667, 0.1667, 0.3697], ["N", 0.8333, 0.5, 0.3697], ["N", 0.0, 0.8333, 0.3697], ["N", 1.0, 0.3333, 0.3697], ["H", 0.3333, 1.0, 0.3476], ["H", 0.1667, 0.1667, 0.3476], ["H", 0.3333, 0.5, 0.3476], ["H", 0.5, 0.8333, 0.3476], ["H", 0.6667, 0.6667, 0.3476], ["H", 0.6667, 0.1667, 0.3476], ["H", 0.8333, 0.5, 0.3476], ["H", 0.0, 0.8333, 0.3476], ["H", 1.0, 0.3333, 0.3476], ["Ga", 0.0041, 0.4981, 0.9979], ["Ga", 0.1728, 0.8345, 0.9994], ["Ga", 0.006, 0.0021, 0.9968], ["Ga", 0.1701, 0.3313, 0.0002], ["Ga", 0.3341, 0.6655, 0.0003], ["Ga", 0.3393, 0.1693, 0.9993], ["Ga", 0.5008, 0.4974, 0.0001], ["Ga", 0.6701, 0.8346, 0.0081], ["Ga", 0.5, 0.9998, 0.0019], ["Ga", 0.6684, 0.3358, 0.002], ["Ga", 0.837, 0.6657, 0.0007], ["Ga", 0.8357, 0.1654, 0.0022], ["N", 0.1679, 0.666, 0.0136], ["N", 0.3348, 0.9999, 0.0148], ["N", 0.1691, 0.1643, 0.014], ["N", 0.3373, 0.5017, 0.0134], ["N", 0.5021, 0.8332, 0.0151], ["N", 0.5031, 0.3359, 0.0152], ["N", 0.6683, 0.6656, 0.0142], ["N", 0.8396, 0.9985, 0.0148], ["N", 0.6668, 0.1671, 0.0142], ["N", 0.8391, 0.5005, 0.0141], ["N", 0.0039, 0.8339, 0.012], ["N", 0.0031, 0.3333, 0.0141], ["Ga", 0.166, 0.6664, 0.056], ["Ga", 0.3328, 0.0003, 0.0566], ["Ga", 0.167, 0.1661, 0.0559], ["Ga", 0.3337, 0.4999, 0.0562], ["Ga", 0.4985, 0.8331, 0.0577], ["Ga", 0.4996, 0.3329, 0.0569], ["Ga", 0.6666, 0.6644, 0.0573], ["Ga", 0.8367, 0.0016, 0.0574], ["Ga", 0.6665, 0.1669, 0.0568], ["Ga", 0.8351, 0.5, 0.0563], ["Ga", 0.0013, 0.8344, 0.0555], ["Ga", 0.0014, 0.3347, 0.0562], ["N", 0.0, 0.5, 0.0703], ["N", 0.1667, 0.8333, 0.0703], ["N", 0.0, 0.0, 0.0703], ["N", 0.1667, 0.3333, 0.0703], ["N", 0.3333, 0.6667, 0.0703], ["N", 0.3333, 0.1667, 0.0703], ["N", 0.5, 0.5, 0.0703], ["N", 0.6667, 0.8333, 0.0703], ["N", 0.5, 0.0, 0.0703], ["N", 0.6667, 0.3333, 0.0703], ["N", 0.8333, 0.6667, 0.0703], ["N", 0.8333, 0.1667, 0.0703], ["Ga", 0.0, 0.5, 0.1128], ["Ga", 0.1667, 0.8333, 0.1128], ["Ga", 0.0, 0.0, 0.1128], ["Ga", 0.1667, 0.3333, 0.1128], ["Ga", 0.3333, 0.6667, 0.1128], ["Ga", 0.3333, 0.1667, 0.1128], ["Ga", 0.5, 0.5, 0.1128], ["Ga", 0.6667, 0.8333, 0.1128], ["Ga", 0.5, 0.0, 0.1128], ["Ga", 0.6667, 0.3333, 0.1128], ["Ga", 0.8333, 0.6667, 0.1128], ["Ga", 0.8333, 0.1667, 0.1128], ["N", 0.1667, 0.6667, 0.1267], ["N", 0.3333, 1.0, 0.1267], ["N", 0.1667, 0.1667, 0.1267], ["N", 0.3333, 0.5, 0.1267], ["N", 0.5, 0.8333, 0.1267], ["N", 0.5, 0.3333, 0.1267], ["N", 0.6667, 0.6667, 0.1267], ["N", 0.8333, 1.0, 0.1267], ["N", 0.6667, 0.1667, 0.1267], ["N", 0.8333, 0.5, 0.1267], ["N", 0.0, 0.8333, 0.1267], ["N", 1.0, 0.3333, 0.1267], ["Ga", 0.1667, 0.6667, 0.1692], ["Ga", 0.3333, 1.0, 0.1692], ["Ga", 0.1667, 0.1667, 0.1692], ["Ga", 0.3333, 0.5, 0.1692], ["Ga", 0.5, 0.8333, 0.1692], ["Ga", 0.5, 0.3333, 0.1692], ["Ga", 0.6667, 0.6667, 0.1692], ["Ga", 0.8333, 1.0, 0.1692], ["Ga", 0.6667, 0.1667, 0.1692], ["Ga", 0.8333, 0.5, 0.1692], ["Ga", 0.0, 0.8333, 0.1692], ["Ga", 1.0, 0.3333, 0.1692], ["N", 0.0, 0.5, 0.1831], ["N", 0.1667, 0.8333, 0.1831], ["N", 0.0, 0.0, 0.1831], ["N", 0.1667, 0.3333, 0.1831], ["N", 0.3333, 0.6667, 0.1831], ["N", 0.3333, 0.1667, 0.1831], ["N", 0.5, 0.5, 0.1831], ["N", 0.6667, 0.8333, 0.1831], ["N", 0.5, 0.0, 0.1831], ["N", 0.6667, 0.3333, 0.1831], ["N", 0.8333, 0.6667, 0.1831], ["N", 0.8333, 0.1667, 0.1831], ["Ga", 0.0, 0.5, 0.2256], ["Ga", 0.1667, 0.8333, 0.2256], ["Ga", 0.0, 0.0, 0.2256], ["Ga", 0.1667, 0.3333, 0.2256], ["Ga", 0.3333, 0.6667, 0.2256], ["Ga", 0.3333, 0.1667, 0.2256], ["Ga", 0.5, 0.5, 0.2256], ["Ga", 0.6667, 0.8333, 0.2256], ["Ga", 0.5, 0.0, 0.2256], ["Ga", 0.6667, 0.3333, 0.2256], ["Ga", 0.8333, 0.6667, 0.2256], ["Ga", 0.8333, 0.1667, 0.2256], ["N", 0.1667, 0.6667, 0.2395], ["N", 0.3333, 1.0, 0.2395], ["N", 0.1667, 0.1667, 0.2395], ["N", 0.3333, 0.5, 0.2395], ["N", 0.5, 0.8333, 0.2395], ["N", 0.5, 0.3333, 0.2395], ["N", 0.6667, 0.6667, 0.2395], ["N", 0.8333, 1.0, 0.2395], ["N", 0.6667, 0.1667, 0.2395], ["N", 0.8333, 0.5, 0.2395], ["N", 0.0, 0.8333, 0.2395], ["N", 1.0, 0.3333, 0.2395], ["H", 0.3333, 1.0, 0.2616], ["H", 0.1667, 0.1667, 0.2616], ["H", 0.3333, 0.5, 0.2616], ["H", 0.5, 0.8333, 0.2616], ["H", 0.6667, 0.6667, 0.2616], ["H", 0.6667, 0.1667, 0.2616], ["H", 0.8333, 0.5, 0.2616], ["H", 0.0, 0.8333, 0.2616], ["H", 1.0, 0.3333, 0.2616], ["Si", 0.8948, 0.5057, 0.8394], ["O", 0.8398, 0.1037, 0.7919], ["O", 0.8898, 0.3186, 0.9173], ["O", 0.471, 0.4737, 0.6436], ["Er", 0.7783, 0.2821, 0.7803], ["Er", 0.0752, 0.8791, 0.7518], ["O", 0.698, 0.5128, 0.9148], ["O", 0.8016, 0.6376, 0.9612], ["Si", 0.4694, 0.5127, 0.7381], ["O", 0.2474, 0.4292, 0.6678], ["O", 0.1051, 0.2883, 0.8002], ["O", 0.426, 0.4257, 0.7688], ["O", 0.1704, 0.871, 0.7083], ["O", 0.0766, 0.0782, 0.7527], ["Er", 0.9982, 0.198, 0.9351], ["O", 0.8909, 0.3044, 0.7412], ["O", 0.8071, 0.4862, 0.7022], ["O", 0.5209, 0.625, 0.6869], ["O", 0.6911, 0.8968, 0.6489], ["Er", 0.894, 0.7189, 0.9143], ["O", 0.2126, 0.8494, 0.959], ["O", 0.0294, 0.6205, 0.9092], ["O", 0.7712, 0.5427, 0.8313], ["O", 0.038, 0.6547, 0.8432], ["O", 0.1591, 0.9212, 0.8394], ["O", 0.6902, 0.1856, 0.8294], ["O", 0.8913, 0.7187, 0.7262], ["Er", 0.3032, 0.0338, 0.6781], ["O", 0.4966, 0.0556, 0.6495], ["Er", 0.6521, 0.8489, 0.7807], ["Si", 0.3477, 0.8343, 0.9484], ["O", 0.4409, 0.3416, 0.898], ["O", 0.6848, 0.9673, 0.7426], ["O", 0.8029, 0.7391, 0.8737], ["Si", 0.4686, 0.2209, 0.885], ["O", 0.3866, 0.8366, 0.7044], ["O", 0.9074, 0.1615, 0.6467], ["Er", 0.2072, 0.0522, 0.9316], ["O", 0.2565, 0.024, 0.7842], ["O", 0.8168, 0.1355, 0.9638], ["O", 0.0163, 0.7544, 0.7897], ["O", 0.2888, 0.8217, 0.8072], ["O", 0.749, 0.7354, 0.7935], ["Si", 0.611, 0.1962, 0.6686], ["Er", 0.274, 0.429, 0.8372], ["Er", 0.989, 0.6962, 0.6767], ["O", 0.1519, 0.1935, 0.9062], ["O", 0.3435, 0.3993, 0.717], ["Er", 0.528, 0.8205, 0.8889], ["O", 0.7963, 0.6365, 0.6506], ["O", 0.6641, 0.3324, 0.6466], ["O", 0.4896, 0.9749, 0.9614], ["O", 0.672, 0.3544, 0.9613], ["O", 0.9843, 0.5114, 0.6513], ["O", 0.538, 0.294, 0.853], ["Er", 0.6119, 0.5326, 0.8707], ["O", 0.3217, 0.0766, 0.8864], ["Si", 0.2291, 0.7578, 0.7164], ["Si", 0.2182, 0.309, 0.693], ["Er", 0.6221, 0.5082, 0.7956], ["O", 0.5723, 0.2792, 0.7955], ["Si", 0.0241, 0.4812, 0.9236], ["O", 0.4805, 0.611, 0.8952], ["O", 0.2681, 0.2351, 0.8323], ["O", 0.5082, 0.2249, 0.6893], ["O", 0.617, 0.5148, 0.7272], ["O", 0.7041, 0.025, 0.9029], ["O", 0.4928, 0.5225, 0.8317], ["O", 0.2324, 0.1822, 0.6803], ["O", 0.1672, 0.8581, 0.6487], ["Er", 0.9112, 0.1175, 0.7366], ["Er", 0.62, 0.4717, 0.6771], ["O", 0.9603, 0.9563, 0.6484], ["Si", 0.3757, 0.7565, 0.824], ["Er", 0.244, 0.2161, 0.7825], ["Er", 0.5886, 0.8441, 0.7043], ["O", 0.5243, 0.4932, 0.9595], ["O", 0.362, 0.8394, 0.9136], ["Er", 0.1312, 0.0851, 0.8633], ["O", 0.7346, 0.1894, 0.6839], ["O", 0.0122, 0.0079, 0.9569], ["Er", 0.3349, 0.4334, 0.9242], ["O", 0.5392, 0.8403, 0.819], ["O", 0.59, 0.1958, 0.8976], ["Si", 0.6655, 0.4902, 0.9486], ["O", 0.3492, 0.6975, 0.9609], ["O", 0.1126, 0.6134, 0.7014], ["O", 0.9259, 0.4363, 0.8106], ["O", 0.9711, 0.2007, 0.8492], ["Si", 0.9691, 0.151, 0.8151], ["O", 0.017, 0.497, 0.9588], ["O", 0.1537, 0.4612, 0.9124], ["Si", 0.5568, 0.2053, 0.8265], ["Er", 0.1864, 0.7942, 0.8784], ["Si", 0.7853, 0.5547, 0.7321], ["Er", 0.795, 0.2092, 0.8714], ["Si", 0.2733, 0.9591, 0.8139], ["O", 0.3914, 0.6777, 0.6449], ["Er", 0.6673, 0.1602, 0.9371], ["O", 0.4214, 0.0538, 0.8296], ["O", 0.8321, 0.9841, 0.6955], ["O", 0.3653, 0.1755, 0.961], ["Si", 0.8525, 0.0044, 0.661], ["O", 0.2816, 0.5992, 0.8111], ["O", 0.5138, 0.6742, 0.7443], ["Er", 0.9142, 0.7847, 0.8266], ["O", 0.7858, 0.4877, 0.7629], ["O", 0.0673, 0.272, 0.7049], ["O", 0.2016, 0.7438, 0.7508], ["O", 0.181, 0.3286, 0.9611], ["Er", 0.9444, 0.379, 0.6933], ["O", 0.9881, 0.0148, 0.8211], ["O", 0.0748, 0.8942, 0.8978], ["Er", 0.104, 0.6231, 0.7893], ["O", 0.8529, 0.4202, 0.8684], ["O", 0.3517, 0.759, 0.8587], ["Si", 0.4052, 0.5589, 0.6616]]}, "structure_after_r2scan": {"lattice_angstrom": [[9.567, 5.524, 0.0], [-9.567, 5.524, 0.0], [0.0, 0.0, 46.058]], "sites_fractional": [["Ga", 0.9946, 0.5016, 0.6132], ["Ga", 0.1605, 0.8317, 0.6105], ["Ga", 0.9878, 0.9888, 0.6114], ["Ga", 0.164, 0.3351, 0.606], ["Ga", 0.332, 0.6689, 0.6081], ["Ga", 0.3333, 0.1677, 0.6024], ["Ga", 0.4975, 0.4994, 0.6049], ["Ga", 0.6627, 0.8383, 0.6095], ["Ga", 0.4997, 0.0036, 0.6112], ["Ga", 0.6706, 0.3343, 0.6076], ["Ga", 0.8246, 0.6633, 0.6122], ["Ga", 0.8376, 0.1635, 0.6107], ["N", 0.1631, 0.6661, 0.5964], ["N", 0.3305, 0.9989, 0.5953], ["N", 0.1613, 0.1638, 0.5974], ["N", 0.3284, 0.4983, 0.5934], ["N", 0.4963, 0.8384, 0.5951], ["N", 0.5008, 0.3322, 0.5934], ["N", 0.6634, 0.6702, 0.5955], ["N", 0.8328, 0.9997, 0.5938], ["N", 0.6699, 0.1652, 0.5962], ["N", 0.8321, 0.5024, 0.5951], ["N", 0.9934, 0.8284, 0.5958], ["N", 0.9989, 0.3368, 0.5964], ["Ga", 0.1651, 0.666, 0.5539], ["Ga", 0.333, 0.9972, 0.5526], ["Ga", 0.1634, 0.1651, 0.5524], ["Ga", 0.3325, 0.5005, 0.5516], ["Ga", 0.5003, 0.8347, 0.5531], ["Ga", 0.5019, 0.3341, 0.5513], ["Ga", 0.6689, 0.6694, 0.5532], ["Ga", 0.8332, 0.0001, 0.5528], ["Ga", 0.6674, 0.1655, 0.5536], ["Ga", 0.8344, 0.5017, 0.5534], ["Ga", 0.9984, 0.832, 0.5538], ["Ga", 0.9981, 0.3343, 0.5534], ["N", 0.0, 0.5, 0.5389], ["N", 0.1667, 0.8333, 0.5389], ["N", 0.0, 0.0, 0.5389], ["N", 0.1667, 0.3333, 0.5389], ["N", 0.3333, 0.6667, 0.5389], ["N", 0.3333, 0.1667, 0.5389], ["N", 0.5, 0.5, 0.5389], ["N", 0.6667, 0.8333, 0.5389], ["N", 0.5, 0.0, 0.5389], ["N", 0.6667, 0.3333, 0.5389], ["N", 0.8333, 0.6667, 0.5389], ["N", 0.8333, 0.1667, 0.5389], ["Ga", 0.0, 0.5, 0.4964], ["Ga", 0.1667, 0.8333, 0.4964], ["Ga", 0.0, 0.0, 0.4964], ["Ga", 0.1667, 0.3333, 0.4964], ["Ga", 0.3333, 0.6667, 0.4964], ["Ga", 0.3333, 0.1667, 0.4964], ["Ga", 0.5, 0.5, 0.4964], ["Ga", 0.6667, 0.8333, 0.4964], ["Ga", 0.5, 0.0, 0.4964], ["Ga", 0.6667, 0.3333, 0.4964], ["Ga", 0.8333, 0.6667, 0.4964], ["Ga", 0.8333, 0.1667, 0.4964], ["N", 0.1667, 0.6667, 0.4825], ["N", 0.3333, 1.0, 0.4825], ["N", 0.1667, 0.1667, 0.4825], ["N", 0.3333, 0.5, 0.4825], ["N", 0.5, 0.8333, 0.4825], ["N", 0.5, 0.3333, 0.4825], ["N", 0.6667, 0.6667, 0.4825], ["N", 0.8333, 1.0, 0.4825], ["N", 0.6667, 0.1667, 0.4825], ["N", 0.8333, 0.5, 0.4825], ["N", 0.0, 0.8333, 0.4825], ["N", 1.0, 0.3333, 0.4825], ["Ga", 0.1667, 0.6667, 0.44], ["Ga", 0.3333, 1.0, 0.44], ["Ga", 0.1667, 0.1667, 0.44], ["Ga", 0.3333, 0.5, 0.44], ["Ga", 0.5, 0.8333, 0.44], ["Ga", 0.5, 0.3333, 0.44], ["Ga", 0.6667, 0.6667, 0.44], ["Ga", 0.8333, 1.0, 0.44], ["Ga", 0.6667, 0.1667, 0.44], ["Ga", 0.8333, 0.5, 0.44], ["Ga", 0.0, 0.8333, 0.44], ["Ga", 1.0, 0.3333, 0.44], ["N", 0.0, 0.5, 0.4261], ["N", 0.1667, 0.8333, 0.4261], ["N", 0.0, 0.0, 0.4261], ["N", 0.1667, 0.3333, 0.4261], ["N", 0.3333, 0.6667, 0.4261], ["N", 0.3333, 0.1667, 0.4261], ["N", 0.5, 0.5, 0.4261], ["N", 0.6667, 0.8333, 0.4261], ["N", 0.5, 0.0, 0.4261], ["N", 0.6667, 0.3333, 0.4261], ["N", 0.8333, 0.6667, 0.4261], ["N", 0.8333, 0.1667, 0.4261], ["Ga", 0.0, 0.5, 0.3836], ["Ga", 0.1667, 0.8333, 0.3836], ["Ga", 0.0, 0.0, 0.3836], ["Ga", 0.1667, 0.3333, 0.3836], ["Ga", 0.3333, 0.6667, 0.3836], ["Ga", 0.3333, 0.1667, 0.3836], ["Ga", 0.5, 0.5, 0.3836], ["Ga", 0.6667, 0.8333, 0.3836], ["Ga", 0.5, 0.0, 0.3836], ["Ga", 0.6667, 0.3333, 0.3836], ["Ga", 0.8333, 0.6667, 0.3836], ["Ga", 0.8333, 0.1667, 0.3836], ["N", 0.1667, 0.6667, 0.3697], ["N", 0.3333, 1.0, 0.3697], ["N", 0.1667, 0.1667, 0.3697], ["N", 0.3333, 0.5, 0.3697], ["N", 0.5, 0.8333, 0.3697], ["N", 0.5, 0.3333, 0.3697], ["N", 0.6667, 0.6667, 0.3697], ["N", 0.8333, 1.0, 0.3697], ["N", 0.6667, 0.1667, 0.3697], ["N", 0.8333, 0.5, 0.3697], ["N", 0.0, 0.8333, 0.3697], ["N", 1.0, 0.3333, 0.3697], ["H", 0.3333, 1.0, 0.3476], ["H", 0.1667, 0.1667, 0.3476], ["H", 0.3333, 0.5, 0.3476], ["H", 0.5, 0.8333, 0.3476], ["H", 0.6667, 0.6667, 0.3476], ["H", 0.6667, 0.1667, 0.3476], ["H", 0.8333, 0.5, 0.3476], ["H", 0.0, 0.8333, 0.3476], ["H", 1.0, 0.3333, 0.3476], ["Ga", 0.0029, 0.4973, 0.9981], ["Ga", 0.1734, 0.8346, 0.9989], ["Ga", 0.0058, 0.0036, 0.9979], ["Ga", 0.1733, 0.3333, 0.9995], ["Ga", 0.3344, 0.6662, 0.9993], ["Ga", 0.3362, 0.1671, 0.9989], ["Ga", 0.5002, 0.4971, 0.0002], ["Ga", 0.6699, 0.835, 0.0072], ["Ga", 0.4997, 0.0004, 0.0006], ["Ga", 0.6681, 0.3364, 0.0015], ["Ga", 0.8366, 0.6658, 0.9999], ["Ga", 0.8329, 0.1646, 0.001], ["N", 0.1681, 0.6653, 0.0132], ["N", 0.3351, 0.9988, 0.0146], ["N", 0.1694, 0.1666, 0.0144], ["N", 0.3383, 0.5037, 0.0135], ["N", 0.5016, 0.8335, 0.0143], ["N", 0.5018, 0.3349, 0.0149], ["N", 0.6686, 0.6661, 0.014], ["N", 0.8381, 0.9992, 0.0148], ["N", 0.6655, 0.1674, 0.0139], ["N", 0.8389, 0.5013, 0.014], ["N", 0.004, 0.8335, 0.0119], ["N", 0.0031, 0.332, 0.0135], ["Ga", 0.1661, 0.6664, 0.0556], ["Ga", 0.333, 0.0002, 0.0562], ["Ga", 0.1673, 0.1668, 0.0559], ["Ga", 0.3336, 0.5003, 0.056], ["Ga", 0.4983, 0.8333, 0.0571], ["Ga", 0.4993, 0.3326, 0.0565], ["Ga", 0.6667, 0.6647, 0.057], ["Ga", 0.8363, 0.0017, 0.0571], ["Ga", 0.6661, 0.1668, 0.0563], ["Ga", 0.8349, 0.5001, 0.0561], ["Ga", 0.0013, 0.8341, 0.0553], ["Ga", 0.0012, 0.334, 0.0557], ["N", 0.0, 0.5, 0.0703], ["N", 0.1667, 0.8333, 0.0703], ["N", 0.0, 0.0, 0.0703], ["N", 0.1667, 0.3333, 0.0703], ["N", 0.3333, 0.6667, 0.0703], ["N", 0.3333, 0.1667, 0.0703], ["N", 0.5, 0.5, 0.0703], ["N", 0.6667, 0.8333, 0.0703], ["N", 0.5, 0.0, 0.0703], ["N", 0.6667, 0.3333, 0.0703], ["N", 0.8333, 0.6667, 0.0703], ["N", 0.8333, 0.1667, 0.0703], ["Ga", 0.0, 0.5, 0.1128], ["Ga", 0.1667, 0.8333, 0.1128], ["Ga", 0.0, 0.0, 0.1128], ["Ga", 0.1667, 0.3333, 0.1128], ["Ga", 0.3333, 0.6667, 0.1128], ["Ga", 0.3333, 0.1667, 0.1128], ["Ga", 0.5, 0.5, 0.1128], ["Ga", 0.6667, 0.8333, 0.1128], ["Ga", 0.5, 0.0, 0.1128], ["Ga", 0.6667, 0.3333, 0.1128], ["Ga", 0.8333, 0.6667, 0.1128], ["Ga", 0.8333, 0.1667, 0.1128], ["N", 0.1667, 0.6667, 0.1267], ["N", 0.3333, 1.0, 0.1267], ["N", 0.1667, 0.1667, 0.1267], ["N", 0.3333, 0.5, 0.1267], ["N", 0.5, 0.8333, 0.1267], ["N", 0.5, 0.3333, 0.1267], ["N", 0.6667, 0.6667, 0.1267], ["N", 0.8333, 1.0, 0.1267], ["N", 0.6667, 0.1667, 0.1267], ["N", 0.8333, 0.5, 0.1267], ["N", 0.0, 0.8333, 0.1267], ["N", 1.0, 0.3333, 0.1267], ["Ga", 0.1667, 0.6667, 0.1692], ["Ga", 0.3333, 1.0, 0.1692], ["Ga", 0.1667, 0.1667, 0.1692], ["Ga", 0.3333, 0.5, 0.1692], ["Ga", 0.5, 0.8333, 0.1692], ["Ga", 0.5, 0.3333, 0.1692], ["Ga", 0.6667, 0.6667, 0.1692], ["Ga", 0.8333, 1.0, 0.1692], ["Ga", 0.6667, 0.1667, 0.1692], ["Ga", 0.8333, 0.5, 0.1692], ["Ga", 0.0, 0.8333, 0.1692], ["Ga", 1.0, 0.3333, 0.1692], ["N", 0.0, 0.5, 0.1831], ["N", 0.1667, 0.8333, 0.1831], ["N", 0.0, 0.0, 0.1831], ["N", 0.1667, 0.3333, 0.1831], ["N", 0.3333, 0.6667, 0.1831], ["N", 0.3333, 0.1667, 0.1831], ["N", 0.5, 0.5, 0.1831], ["N", 0.6667, 0.8333, 0.1831], ["N", 0.5, 0.0, 0.1831], ["N", 0.6667, 0.3333, 0.1831], ["N", 0.8333, 0.6667, 0.1831], ["N", 0.8333, 0.1667, 0.1831], ["Ga", 0.0, 0.5, 0.2256], ["Ga", 0.1667, 0.8333, 0.2256], ["Ga", 0.0, 0.0, 0.2256], ["Ga", 0.1667, 0.3333, 0.2256], ["Ga", 0.3333, 0.6667, 0.2256], ["Ga", 0.3333, 0.1667, 0.2256], ["Ga", 0.5, 0.5, 0.2256], ["Ga", 0.6667, 0.8333, 0.2256], ["Ga", 0.5, 0.0, 0.2256], ["Ga", 0.6667, 0.3333, 0.2256], ["Ga", 0.8333, 0.6667, 0.2256], ["Ga", 0.8333, 0.1667, 0.2256], ["N", 0.1667, 0.6667, 0.2395], ["N", 0.3333, 1.0, 0.2395], ["N", 0.1667, 0.1667, 0.2395], ["N", 0.3333, 0.5, 0.2395], ["N", 0.5, 0.8333, 0.2395], ["N", 0.5, 0.3333, 0.2395], ["N", 0.6667, 0.6667, 0.2395], ["N", 0.8333, 1.0, 0.2395], ["N", 0.6667, 0.1667, 0.2395], ["N", 0.8333, 0.5, 0.2395], ["N", 0.0, 0.8333, 0.2395], ["N", 1.0, 0.3333, 0.2395], ["H", 0.3333, 1.0, 0.2616], ["H", 0.1667, 0.1667, 0.2616], ["H", 0.3333, 0.5, 0.2616], ["H", 0.5, 0.8333, 0.2616], ["H", 0.6667, 0.6667, 0.2616], ["H", 0.6667, 0.1667, 0.2616], ["H", 0.8333, 0.5, 0.2616], ["H", 0.0, 0.8333, 0.2616], ["H", 1.0, 0.3333, 0.2616], ["Si", 0.8769, 0.4943, 0.8394], ["O", 0.8335, 0.1275, 0.7947], ["O", 0.8861, 0.3138, 0.9165], ["O", 0.4641, 0.467, 0.6434], ["Er", 0.7637, 0.2822, 0.7796], ["Er", 0.0616, 0.86, 0.752], ["O", 0.6829, 0.5158, 0.9138], ["O", 0.7979, 0.6376, 0.9603], ["Si", 0.4495, 0.4781, 0.7377], ["O", 0.2366, 0.4103, 0.6673], ["O", 0.1038, 0.2799, 0.7957], ["O", 0.4197, 0.3898, 0.768], ["O", 0.1654, 0.8561, 0.709], ["O", 0.0533, 0.0536, 0.7535], ["Er", 0.0041, 0.2105, 0.9381], ["O", 0.8654, 0.2803, 0.7404], ["O", 0.7982, 0.476, 0.7019], ["O", 0.5089, 0.6108, 0.687], ["O", 0.6731, 0.8898, 0.6473], ["Er", 0.8815, 0.7181, 0.9138], ["O", 0.21, 0.8421, 0.9588], ["O", 0.0072, 0.6103, 0.9095], ["O", 0.7567, 0.5359, 0.8324], ["O", 0.0224, 0.6425, 0.8427], ["O", 0.1413, 0.9086, 0.8401], ["O", 0.6732, 0.1668, 0.8368], ["O", 0.88, 0.7058, 0.7265], ["Er", 0.2882, 0.0208, 0.6786], ["O", 0.4807, 0.0496, 0.6496], ["Er", 0.6972, 0.8919, 0.7954], ["Si", 0.3465, 0.8339, 0.9469], ["O", 0.4085, 0.3709, 0.8959], ["O", 0.687, 0.9288, 0.7512], ["O", 0.8045, 0.7403, 0.8726], ["Si", 0.4439, 0.2446, 0.8888], ["O", 0.3786, 0.8115, 0.7094], ["O", 0.886, 0.1548, 0.6485], ["Er", 0.1882, 0.0506, 0.9307], ["O", 0.2439, 0.006, 0.7849], ["O", 0.809, 0.1351, 0.9627], ["O", 0.9983, 0.7407, 0.7897], ["O", 0.2827, 0.8151, 0.8094], ["O", 0.729, 0.7233, 0.798], ["Si", 0.5938, 0.1903, 0.6689], ["Er", 0.253, 0.4028, 0.8343], ["Er", 0.9835, 0.679, 0.6774], ["O", 0.085, 0.1476, 0.9045], ["O", 0.3246, 0.3647, 0.7167], ["Er", 0.5178, 0.8388, 0.8832], ["O", 0.7938, 0.6307, 0.6512], ["O", 0.6498, 0.3266, 0.6467], ["O", 0.4891, 0.9725, 0.9601], ["O", 0.6705, 0.3578, 0.9613], ["O", 0.9748, 0.5012, 0.6519], ["O", 0.5305, 0.2968, 0.8576], ["Er", 0.6004, 0.5471, 0.8711], ["O", 0.2973, 0.1023, 0.8867], ["Si", 0.2172, 0.7384, 0.7185], ["Si", 0.1997, 0.2865, 0.6922], ["Er", 0.6039, 0.4987, 0.7976], ["O", 0.5736, 0.277, 0.801], ["Si", 0.0134, 0.4776, 0.9237], ["O", 0.5066, 0.6551, 0.8976], ["O", 0.243, 0.2076, 0.8289], ["O", 0.4886, 0.2181, 0.6888], ["O", 0.6036, 0.4997, 0.725], ["O", 0.6798, 0.0402, 0.8987], ["O", 0.473, 0.5061, 0.8325], ["O", 0.2079, 0.1577, 0.6783], ["O", 0.154, 0.8472, 0.6496], ["Er", 0.8943, 0.0987, 0.7363], ["Er", 0.6149, 0.4699, 0.6763], ["O", 0.9394, 0.9504, 0.6495], ["Si", 0.3594, 0.7381, 0.826], ["Er", 0.2325, 0.1941, 0.7804], ["Er", 0.5673, 0.8045, 0.7143], ["O", 0.5206, 0.4967, 0.9595], ["O", 0.3522, 0.8382, 0.9119], ["Er", 0.1112, 0.0705, 0.8634], ["O", 0.7173, 0.1862, 0.6848], ["O", 0.0096, 0.0183, 0.9586], ["Er", 0.3503, 0.4923, 0.9264], ["O", 0.5277, 0.8268, 0.8269], ["O", 0.5428, 0.2214, 0.9101], ["Si", 0.6589, 0.4892, 0.9479], ["O", 0.3501, 0.6938, 0.959], ["O", 0.1013, 0.5965, 0.7024], ["O", 0.9095, 0.4271, 0.8103], ["O", 0.0012, 0.2261, 0.8469], ["Si", 0.9704, 0.1588, 0.8137], ["O", 0.0081, 0.4856, 0.959], ["O", 0.151, 0.471, 0.9129], ["Si", 0.5494, 0.2012, 0.8323], ["Er", 0.161, 0.769, 0.879], ["Si", 0.7707, 0.5416, 0.7317], ["Er", 0.8216, 0.2136, 0.8709], ["Si", 0.2641, 0.9525, 0.8159], ["O", 0.3703, 0.6609, 0.6457], ["Er", 0.661, 0.1612, 0.9344], ["O", 0.407, 0.0512, 0.8329], ["O", 0.7994, 0.9702, 0.6966], ["O", 0.3452, 0.1602, 0.9609], ["Si", 0.8269, 0.9939, 0.662], ["O", 0.2687, 0.5854, 0.8113], ["O", 0.4729, 0.6294, 0.7441], ["Er", 0.9022, 0.7713, 0.827], ["O", 0.7641, 0.4739, 0.7628], ["O", 0.0503, 0.2535, 0.7046], ["O", 0.179, 0.7238, 0.7525], ["O", 0.1962, 0.344, 0.9604], ["Er", 0.9259, 0.3611, 0.6943], ["O", 0.9379, 0.9972, 0.8206], ["O", 0.0725, 0.8818, 0.8993], ["Er", 0.0937, 0.6181, 0.7921], ["O", 0.842, 0.4083, 0.8682], ["O", 0.3181, 0.7277, 0.86], ["Si", 0.393, 0.5468, 0.6619]]}, "definitions": "The barrier for holes is the channel's valence edge less the insulator's, and that for electrons is the insulator's conduction edge less the channel's. By our own rule, the glass's valence edge passes over one filled level for every 20 anions, which in oxides usually puts it 0.2 to 0.7 eV under the highest, and with nitrogen can put it further. Its conduction edge passes over up to as many empty levels that are spread over fewer than ten atoms.", "run_times": ["r²SCAN and HSE06 on the channel's crystal in our DFT code (4 atoms): 11 s on 16 vCPUs (Intel Xeon).", "melt, quench and vibrations of the glass with PET-MAD, 6 runs (108 atoms): 852 to 1,133 s each on 4 vCPUs (Intel Xeon).", "r²SCAN relaxation of the glass in our DFT code, 6 runs (108 atoms): 168 to 344 s each on 16 vCPUs (AMD EPYC).", "levels of the glass in our DFT code, once with HSE06 and twice with dielectric-dependent PBE0, 6 runs (108 atoms): 267 to 700 s each on 16 vCPUs (AMD EPYC, Intel Xeon).", "melt and quench of the insulator on the channel with PET-MAD, 10 runs (285 atoms): 665 to 1,857 s each on 16 vCPUs (AMD EPYC, Intel Xeon).", "r²SCAN relaxation of the stack in our DFT code, 10 runs (375 atoms): 741 to 1,275 s each on 16 vCPUs (Intel Xeon)."]}